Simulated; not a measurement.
{"formula": "Zr5Se4", "space_group": "I4/m", "property": "relaxed structure and formation energy", "method": {"name": "r²SCAN", "program": "dft", "known_error": "On compounds other than oxides and halides in our tests, it missed measured formation enthalpies by 0.06 eV per atom and volumes by 1.6% on average. Its competing phases and elements may have used any of our builds. Put on one zero, their energies agreed within 0.13 meV per atom in nine of ten, but about one magnetic run in fifty ended in another state."}, "notes": ["A learned potential took the relaxation's first steps, and DFT finished it. No distortion of lower symmetry was looked for, except any that an order of spins or orbitals brings, so the crystal may be unstable against one.", "The hull is built from a list of measured and predicted phases of these elements, in the same method. Most of those were relaxed by a learned potential and then loosely by DFT, which in a few left the potential's cell as it was.", "In our tests the cohesive energies of 22 transition metals missed by 0.4 eV per atom on average, and a compound carries its elements' errors in proportion.", "The states at the Fermi level are averaged over about 0.1 eV.", "A label such as Zr1 counts that element's sites, in the structure's order.", "The formation energy is relative to ω-Zr (lower in r²SCAN than its usual form) and trigonal Se.", "Our list of phases has no other structure of this formula, so none was compared."], "values": {"formation_energy_eV_per_atom": -1.281, "energy_above_hull_meV_per_atom": 107, "cohesive_energy_eV_per_atom": 5.57, "band_gap_eV": 0.0, "states_at_fermi_level_per_eV_per_atom": 0.64, "unenhanced_sommerfeld_coefficient_mJ_per_K2_per_mol_of_atoms": 1.5, "density_g_per_cm3": 6.41, "volume_Å3_per_atom": 22.23, "magnetic_order": "none", "dimensions_of_bonding": 3, "is_polar": false, "nearest_neighbours_Å": {"Zr–Se": 2.76}, "neighbours": {"Zr1": "4 Se at 2.88 Å and 10 Zr (8 at 3.08 and 2 at 3.67 Å)", "Zr2": "5 Se (2 at 2.76, 2 at 2.79 and 1 at 2.80 Å) and 8 Zr at 3.08 to 3.67 Å", "Se": "6 Zr at 2.76 to 2.88 Å"}, "lowest_mixture_of_other_formulas": [{"formula": "ZrSe", "space_group": "P-6m2", "share_of_atoms": 0.667, "formation_energy_eV_per_atom": -1.554, "structure_is_from": "the Materials Project"}, {"formula": "Zr2Se", "space_group": "Pnnm", "share_of_atoms": 0.333, "formation_energy_eV_per_atom": -1.058, "structure_is_from": "the Materials Project"}], "energy_above_that_mixture_meV_per_atom": 107}, "structure": {"cell": {"a": 10.447, "c": 3.666}, "sites": [["Zr", "2a", 0, 0, 0], ["Zr", "8h", 0.3038, 0.3676, 0], ["Se", "8h", 0.0544, 0.2701, 0]], "relaxed_in": "r²SCAN", "before_relaxation": {"source": "a calculated one from the Alexandria database", "space_group": "I4/m", "cell": {"a": 10.491, "c": 3.665}, "sites": [["Zr", "2a", 0, 0, 0], ["Zr", "8h", 0.3041, 0.3682, 0], ["Se", "8h", 0.0546, 0.2716, 0]]}}, "notes_on_the_results": {"notes": ["Through its 4 Se, Zr1 shares edges with 8 Zr, and corners with 4 Zr (Zr–Se–Zr 123°). Through its 5 Se, Zr2 shares edges with 8 Zr, and corners with 9 Zr (Zr–Se–Zr 123 to 139°).", "The relaxed crystal is itself among the listed phases, one built by analogy with a form of Zr₅Te₄.", "No lower state came from starting with parallel or opposed spins."]}, "run_times": {"relaxation_and_ground_state": ["The learned potential PET-MAD, first guess at the structure, which DFT may not use (9 atoms): 15 s on 4 vCPUs (Intel Xeon).", "r²SCAN single point, 11 runs: from 7 s (9 atoms, 160 k-points, light settings) to 34 s (18 atoms, 80 k-points, spin-polarised, light settings) on 4 vCPUs, summing to 3.3 min.", "r²SCAN relaxation (9 atoms, 180 k-points, 5 steps): 16 s on 4 vCPUs (Intel Xeon 6975P-C).", "r²SCAN single point with band energies (9 atoms, 324 k-points, bands at 166 k-points): 34 s on 4 vCPUs (Intel Xeon 6975P-C).", "Together these used 18 vCPU-minutes."]}}